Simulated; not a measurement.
{"formula": "CH5N7O3", "space_group": "C2/c", "property": "band gap", "method": {"name": "HSE06, without phonons or spin–orbit coupling, but for the values that name the coupling", "program": "dft", "known_error": "In our tests on crystals of molecules or rare-gas atoms, HSE06's gap was 2 to 4.6 eV narrower than our G₀W₀'s and 3.8 narrower than one measured band gap, though 0.3 above one edge of absorption."}, "notes": ["The nitrate ion also absorbs light near 4.1 eV, by an excitation within the ion, which a band gap leaves out (in water at 303 nm: Holliman et al., 2017, Sci. Rep. 7, 11105).", "HSE06's band edges were sought on its k-mesh, at points where the ground state's bands lie at or near their edges, and where its own levels pointed to a narrower gap. So a place that symmetry doesn't fix is usually taken from those bands, and is only rough.", "Coordinates of k are in the reciprocal axes of the conventional cell."], "structure": {"cell": {"a": 17.405, "b": 5.068, "c": 14.17, "beta": 110.81}, "sites": [["C", "8f", 0.1288, 0.156, 0.245], ["H", "8f", 0.0408, 0.0519, 0.6336], ["H", "8f", 0.0712, 0.1768, 0.7565], ["H", "8f", 0.1294, 0.4164, 0.1232], ["H", "8f", 0.159, 0.1238, 0.4665], ["H", "8f", 0.2396, 0.0352, 0.9577], ["O", "8f", 0.0368, 0.2264, 0.9806], ["O", "8f", 0.0483, 0.4642, 0.8586], ["O", "8f", 0.13, 0.4696, 0.5134], ["N", "8f", 0.0707, 0.4057, 0.9491], ["N", "8f", 0.0759, 0.035, 0.7084], ["N", "8f", 0.1463, 0.367, 0.1996], ["N", "8f", 0.1792, 0.1813, 0.342], ["N", "8f", 0.18, 0.0167, 0.4194], ["N", "8f", 0.206, 0.5121, 0.2676], ["N", "8f", 0.2252, 0.4048, 0.3534]], "relaxed_in": "r²SCAN+rVV10", "starting_structure": "a measured one from the Crystallography Open Database"}, "values": {"band_gap_eV": 5.13, "gap_type": "indirect", "valence_top_at": "zone-boundary point k = (1, 0, 0)", "conduction_bottom_at": "zone-boundary point k = (0.5, 0.5, 0)", "least_direct_gap_eV": 5.24, "least_direct_gap_at": "near k = (0.92, 0.37, 0)", "band_gap_with_spin_orbit_eV": 5.13}, "ground_state": {"method": "r²SCAN+rVV10", "program": "dft", "energy_above_hull_meV_per_atom": 483, "band_gap_eV": 3.86, "magnetic_order": "none"}, "notes_on_the_results": {"notes": ["Spin–orbit coupling doesn't change the gap in r²SCAN on this structure, and so is taken not to change HSE06's.", "The remaining notes are on the crystal's structure and ground state.", "Its volume ends 7% smaller than in the measured structure from which it began. The calculation leaves out thermal and zero-point expansion."]}, "run_times": {"this_property": ["HSE06 single point with band energies (64 atoms, 12 k-points, bands at 5 k-points): 63 s on 16 vCPUs (Intel Xeon).", "r²SCAN single point, 2 runs (64 atoms): 5 s (25 k-points) and 26 s (80 k-points) on 16 vCPUs.", "r²SCAN single point with band energies, 2 runs (64 atoms, 25 k-points): 21 s (bands at 22 k-points) and 49 s (bands at 63 k-points) on 16 vCPUs (Intel Xeon).", "r²SCAN+SOC single point with band energies (64 atoms, 25 k-points, with a search for the band edges over many further k-points): 50 s on 16 vCPUs (Intel Xeon).", "Together these used 57 vCPU-minutes.", "Of these, the runs added for a study of the band edges with spin–orbit coupling (methods run: r²SCAN, r²SCAN+SOC) used 40 vCPU-minutes.", "A calculation may also rest on runs that weren't added for it."]}}